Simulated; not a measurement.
{"formula": "YRu4Sb12", "space_group": "Im-3", "property": "electric field gradients and quadrupole couplings", "method": {"name": "r²SCAN", "program": "dft", "known_error": "In our tests on 74 crystals, 83 quadrupole couplings of various elements lay typically 10% from the measured ones, and within 25% four times in five, though small ones can be far off."}, "notes": ["The gradients are for atoms at rest. Vzz is the tensor's principal value of largest size. A coupling is the size of eQVzz/h, for the isotope's tabulated quadrupole moment Q (Stone, IAEA, INDC(NDS)-0833, 2021).", "Spin–orbit coupling is left out, which can move the gradients at and beside Sb. In our tests it moved some heavy elements' by next to nothing, and Bi's in Bi₂Se₃ by over half."], "caution": "Some of these results are doubtful; see the notes after them.", "values": {"sites": {"Y": {"Vzz_1e21_V_per_m2": 0.0}, "Ru": {"Vzz_1e21_V_per_m2": 6.25, "asymmetry": 0.0, "isotope": "101Ru", "quadrupole_coupling_size_MHz": 69.5, "highest_NQR_line_MHz": 20.8}, "Sb": {"Vzz_1e21_V_per_m2": -19.3, "asymmetry": 0.44, "Vzz_axis": "along ⟨100⟩", "isotope": "121Sb", "quadrupole_coupling_size_MHz": 253, "highest_NQR_line_MHz": 73.4}}}, "structure": {"cell": {"a": 9.321}, "sites": [["Y", "2a", 0, 0, 0], ["Ru", "8c", 0.25, 0.25, 0.25], ["Sb", "24g", 0, 0.1569, 0.3395]], "relaxed_in": "r²SCAN", "starting_structure": "a calculated one from the Alexandria database"}, "ground_state": {"method": "r²SCAN", "program": "dft", "energy_above_hull_meV_per_atom": 38, "magnetic_order": "none"}, "notes_on_the_results": {"notes": ["By Löwdin's projections, Sb's p orbital along the axis of Vzz holds 1.17 electrons, and the two across it 1.04 each on average. These counts move charge from anions to cations, so they compare only between sites with like neighbours, and to about 0.03 electron. In our tests an imbalance of under 0.2 electron followed the gradient poorly.", "At Ru, a coarser mesh of k-points may change the gradient by up to a quarter, or by 0.04 × 10²¹ V/m² where it is small."]}, "run_times": {"this_property": ["r²SCAN single point with electric field gradients (17 atoms, 8×8×8 k-mesh): 19 s on 16 vCPUs (AMD EPYC).", "r²SCAN single point with electric field gradients (17 atoms, 6×6×6 k-mesh): 18 s on 4 vCPUs (AMD EPYC).", "r²SCAN single point (17 atoms, 6×6×6 k-mesh): 39 s on 4 vCPUs (Intel Xeon).", "Together these used 8.9 vCPU-minutes."]}}